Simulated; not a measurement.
{"formula": "SrGeO3", "space_group": "C2/c", "property": "phonon spectrum", "method": {"name": "harmonic phonons by finite displacements in r²SCAN", "program": "The DFT code for the forces and phonopy 4.13 for the interpolation, with our own scripts for the force constants and sums", "known_error": "In our tests of r²SCAN on insulators without moments, the highest optical frequency at Γ, without any longitudinal shift, was typically 1.3% from the measured one (91 crystals) and the entropy at 298 K 1.2% (62), with nine in ten within about 6 and 4%, but one soft polar mode was 30% too low."}, "notes": ["The force constants are from frozen waves at 6 distinct wavevectors, on a superlattice that is at least 11 Å across.", "The LO–TO splitting is from Born charges and ε∞ found by perturbation theory with r²SCAN.", "The optical frequencies at Γ are without the shift of the longitudinal modes.", "The sums over the modes are given whether or not the crystal survives to each temperature, and leave out anharmonicity and thermal expansion.", "An instability between the calculated wavevectors could be missed, as could a weak one to a uniform strain.", "The Debye temperature is that of a Debye spectrum with the same mean frequency, and can lie far from the usual one, which rests on the sound waves.", "The dispersion's lines are in the reciprocal axes of the conventional cell, and run from Γ up to the wave that doubles the primitive cell. A point with * is interpolated, which is least sure for the lowest branches, and can make a real mode imaginary. At ζ = 0 the longitudinal modes have their shift for that direction.", "Wavevectors q are in the reciprocal axes of the conventional cell.", "The remaining notes are on the crystal's structure and ground state.", "A crystal with this formula and space group has been made, but this one began from another, predicted structure, and needn't have the same arrangement of atoms.", "The gap in r²SCAN is typically 20 to 30% too narrow, by our tests."], "caution": "The crystal's structure or ground state is in some doubt; see the notes after the results.", "values": {"has_imaginary_modes": false, "highest_frequency_cm-1": 901, "optical_frequencies_at_gamma_cm-1": [37, 69, 78, 81, 83, 105, 109, 115, 124, 125, 128, 133, 150, 154, 156, 180, 192, 202, 210, 214, 221, 229, 238, 242, 251, 252, 252, 260, 263, 297, 300, 328, 330, 334, 355, 364, 373, 374, 376, 381, 392, 458, 462, 469, 493, 662, 663, 735, 745, 781, 783, 803, 814, 835, 846, 847, 856], "highest_longitudinal_frequency_at_gamma_cm-1": 888, "frequencies_at_zone_boundary_cm-1": {"q = (0, 0, 1/2)": [30, 30, 58, 58, 70, 70, 91, 91, 116, 116, 124, 124, 142, 142, 144, 144, 171, 171, 185, 185, 201, 201, 207, 207, 219, 219, 242, 242, 251, 251, 283, 283, 304, 304, 314, 314, 335, 335, 366, 366, 395, 395, 424, 424, 466, 466, 483, 483, 712, 712, 735, 735, 790, 790, 803, 803, 842, 842, 848, 848], "q = (1/2, 1/2, 0)": [44, 59, 64, 66, 73, 79, 87, 92, 97, 108, 118, 118, 122, 141, 142, 151, 153, 165, 192, 200, 205, 206, 216, 220, 227, 235, 241, 244, 246, 253, 259, 264, 299, 303, 329, 340, 347, 350, 358, 364, 373, 392, 395, 397, 459, 466, 482, 497, 662, 662, 741, 744, 792, 797, 811, 817, 839, 839, 854, 890], "q = (1, 0, 0)": [50, 56, 72, 74, 76, 78, 84, 97, 108, 114, 116, 125, 128, 142, 154, 162, 166, 170, 187, 199, 207, 207, 216, 222, 225, 229, 229, 235, 243, 253, 263, 266, 296, 307, 322, 339, 341, 347, 351, 366, 368, 388, 390, 410, 459, 468, 479, 501, 662, 663, 728, 771, 780, 789, 802, 834, 838, 840, 845, 901], "q = (1/2, 1/2, 1/2)": [53, 54, 66, 69, 82, 83, 89, 100, 114, 117, 127, 127, 131, 138, 146, 166, 169, 169, 191, 194, 201, 201, 208, 208, 214, 229, 231, 238, 241, 262, 269, 279, 305, 317, 318, 332, 333, 335, 342, 352, 387, 407, 407, 420, 461, 472, 487, 488, 712, 714, 724, 726, 790, 795, 803, 804, 839, 845, 855, 856], "q = (1, 0, 1/2)": [62, 62, 77, 77, 90, 90, 109, 109, 118, 118, 126, 126, 129, 129, 157, 157, 179, 179, 188, 188, 203, 203, 209, 209, 217, 217, 240, 240, 250, 250, 266, 266, 306, 306, 325, 325, 344, 344, 350, 350, 378, 378, 416, 416, 464, 464, 493, 493, 712, 712, 719, 719, 789, 789, 810, 810, 841, 841, 860, 860]}, "dispersion_cm-1": {"(ζ, 0, 0)": {"ζ = 0": [0, 0, 0, 37, 73, 78, 81, 83, 105, 110, 115, 124, 125, 133, 140, 150, 154, 160, 192, 201, 209, 210, 214, 221, 229, 238, 242, 251, 252, 260, 263, 275, 300, 301, 330, 330, 334, 356, 364, 373, 374, 376, 381, 392, 458, 469, 487, 493, 663, 663, 735, 745, 783, 803, 814, 826, 835, 846, 856, 885], "ζ = 1/2*": [45, 46, 61, 70, 79, 80, 82, 87, 97, 114, 116, 118, 119, 134, 142, 155, 160, 160, 195, 202, 204, 215, 216, 222, 230, 233, 238, 244, 248, 257, 264, 268, 299, 303, 324, 333, 338, 354, 363, 366, 369, 380, 382, 405, 459, 473, 479, 497, 663, 663, 735, 747, 792, 798, 802, 830, 837, 842, 851, 893], "ζ = 1": [50, 56, 72, 74, 76, 78, 84, 97, 108, 114, 116, 125, 128, 142, 154, 162, 166, 170, 187, 199, 207, 207, 216, 222, 225, 229, 229, 235, 243, 253, 263, 266, 296, 307, 322, 339, 341, 347, 351, 366, 368, 388, 390, 410, 459, 468, 479, 501, 662, 663, 728, 771, 780, 789, 802, 834, 838, 840, 845, 901]}, "(0, ζ, 0)": {"ζ = 0": [0, 0, 0, 37, 69, 78, 81, 83, 105, 109, 124, 125, 127, 128, 148, 150, 154, 155, 180, 192, 202, 210, 215, 221, 231, 238, 242, 251, 252, 252, 260, 265, 297, 300, 328, 330, 355, 364, 370, 373, 376, 380, 392, 416, 462, 469, 474, 493, 662, 663, 735, 781, 781, 783, 805, 814, 835, 846, 847, 888], "ζ = 1/2*": [44, 47, 61, 72, 73, 80, 82, 95, 98, 106, 116, 124, 127, 130, 142, 147, 164, 171, 185, 195, 201, 213, 215, 223, 227, 233, 236, 243, 247, 257, 257, 261, 299, 305, 326, 341, 345, 346, 354, 371, 382, 386, 396, 405, 459, 470, 476, 499, 662, 662, 732, 776, 779, 788, 803, 824, 836, 844, 847, 893], "ζ = 1": [50, 56, 72, 74, 76, 78, 84, 97, 108, 114, 116, 125, 128, 142, 154, 162, 166, 170, 187, 199, 207, 207, 216, 222, 225, 229, 229, 235, 243, 253, 263, 266, 296, 307, 322, 339, 341, 347, 351, 366, 368, 388, 390, 410, 459, 468, 479, 501, 662, 663, 728, 771, 780, 789, 802, 834, 838, 840, 845, 901]}, "(0, 0, ζ)": {"ζ = 0": [0, 0, 0, 37, 70, 78, 81, 83, 105, 115, 116, 124, 125, 128, 133, 150, 154, 156, 181, 192, 202, 210, 214, 221, 229, 238, 242, 251, 252, 258, 260, 263, 300, 314, 330, 334, 355, 364, 373, 374, 376, 381, 392, 427, 458, 469, 469, 493, 663, 727, 735, 745, 783, 794, 803, 814, 835, 846, 855, 856], "ζ = 1/4*": [33, 35, 44, 66, 81, 82, 83, 84, 110, 111, 113, 125, 134, 135, 141, 142, 146, 162, 174, 198, 198, 206, 206, 212, 232, 238, 246, 247, 249, 256, 266, 278, 299, 313, 325, 331, 341, 349, 356, 367, 389, 392, 409, 428, 464, 466, 476, 489, 680, 729, 730, 742, 784, 794, 802, 810, 837, 845, 852, 852], "ζ = 1/2": [30, 30, 58, 58, 70, 70, 91, 91, 116, 116, 124, 124, 142, 142, 144, 144, 171, 171, 185, 185, 201, 201, 207, 207, 219, 219, 242, 242, 251, 251, 283, 283, 304, 304, 314, 314, 335, 335, 366, 366, 395, 395, 424, 424, 466, 466, 483, 483, 712, 712, 735, 735, 790, 790, 803, 803, 842, 842, 848, 848]}}, "density_of_states": {"bin_width_cm-1": 50, "percent_of_modes": [2, 11, 13, 9, 14, 6, 9, 7, 3, 7, 0, 0, 0, 2, 4, 4, 7, 3, 0]}, "mean_frequency_cm-1": 346, "mean_frequency_by_element_cm-1": {"Sr": 135, "Ge": 291, "O": 434}, "debye_temperature_of_the_mean_frequency_K": 663, "widest_gap_cm-1": 161, "branch_groups": [{"branches": 32, "range_cm-1": [0, 284], "kinetic_energy_percent": {"O": 39, "Sr": 36, "Ge": 24}}, {"branches": 12, "range_cm-1": [292, 429], "kinetic_energy_percent": {"O": 82, "Ge": 15}}, {"branches": 4, "range_cm-1": [457, 501], "kinetic_energy_percent": {"O": 77, "Ge": 22}}, {"branches": 12, "range_cm-1": [662, 901], "kinetic_energy_percent": {"O": 88, "Ge": 12}}], "zero_point_energy_meV_per_atom": 64.3, "vibrational_free_energy_meV_per_atom": {"50 K": 64, "100 K": 62, "200 K": 50, "298 K": 30, "600 K": -66, "1000 K": -249}, "vibrational_entropy_J_per_K_mol_atoms": {"50 K": 2.2, "100 K": 6.8, "200 K": 15.7, "298 K": 22.7, "600 K": 37.7, "1000 K": 49.8}, "isochoric_heat_capacity_J_per_K_mol_atoms": {"50 K": 4.1, "100 K": 9.6, "200 K": 16.0, "298 K": 19.3, "600 K": 23.0, "1000 K": 24.2}, "isochoric_specific_heat_at_298_K_J_per_g_K": 0.463, "mean_on_site_force_constant_N_per_m": {"Sr": 123, "Ge": 569, "O": 236}, "rms_displacement_along_one_axis_at_298_K_Å": {"Sr": 0.104, "Ge": 0.082, "O": 0.11}, "rms_displacement_along_one_axis_at_0_K_Å": {"Sr": 0.043, "Ge": 0.037, "O": 0.062}, "rms_displacement_by_axis_at_298_K_Å": {"Sr": {"a": 0.113, "b": 0.096, "c": 0.108}, "Ge": {"a": 0.074, "b": 0.094, "c": 0.077}, "O": {"a": 0.103, "b": 0.118, "c": 0.11}}}, "structure": {"cell": {"a": 10.736, "b": 10.325, "c": 5.53, "beta": 100.53}, "sites": [["Sr", "4e", 0, 0.1006, 0.25], ["Sr", "4e", 0, 0.6793, 0.25], ["Ge", "8f", 0.2153, 0.4084, 0.2611], ["O", "8f", 0.122, 0.1009, 0.6764], ["O", "8f", 0.1314, 0.2732, 0.1574], ["O", "8f", 0.1552, 0.4699, 0.5265]], "relaxed_in": "r²SCAN", "starting_structure": "a calculated one from the Alexandria database"}, "ground_state": {"method": "r²SCAN", "program": "dft", "energy_above_hull_meV_per_atom": 49, "magnetic_order": "none"}, "notes_on_the_results": {"notes": ["The zone's boundary is listed only where a wave doubles the cell. The softest mode there has 59% of its kinetic energy on Sr, 21% on O and 20% on Ge. Sr moves furthest.", "The remaining notes are on the crystal's structure and ground state.", "The crystal lies 49 meV per atom above another structure of this formula, a measured one (COD 1530475) in space group P-1."]}, "run_times": {"this_property": ["r²SCAN single point, 33 runs (20 atoms, 32 k-points): 17 to 23 s each on 4 vCPUs (AMD EPYC), summing to 11 min.", "r²SCAN single point, 106 runs (40 atoms, 16 k-points): 9 to 18 s each on 16 vCPUs (AMD EPYC), summing to 25 min.", "r²SCAN DFPT permittivity and Born charges with their ground state (20 atoms, 30 k-points, further k-points of its own for the field's response): 23 s on 16 vCPUs (AMD EPYC).", "phonopy, phonon spectrum and thermal properties from given force constants (20 atoms): 13 s on 4 vCPUs (Intel Xeon).", "phonopy, phonon density of states from given force constants (20 atoms): 5 s on 4 vCPUs (Intel Xeon).", "phonopy, phonon dispersion from given force constants (20 atoms): 1 s on 4 vCPUs (Intel Xeon).", "Together these used 7.5 vCPU-hours."]}}